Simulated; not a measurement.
{"formula": "Ba6In2O", "space_group": "P2_1/c", "property": "orbital make-up of the electronic states", "method": {"name": "r²SCAN, with Löwdin's projections of the states", "program": "our DFT code", "known_error": "In our tests on 61 crystals, our DFT code and VASP agreed within 0.05 eV on a centre and 1 point on a share nine times in ten, but another choice of orbitals often changes a share by 10 to 60% of itself, and typically moves a centre by 0.1 eV, or by 0.3 for an early metal's d and 0.7 for a metal's p."}, "notes": ["Our DFT code projects the states on free atoms' orbitals, made orthogonal by Löwdin's method, and our own script averages over energy, so counts and shares are approximate.", "A shell's centre is the mean energy of the middle 80% of its filled states, over all its element's atoms, and its marks are the means around their 10% and 90% points. Its count includes its share of the bonds, so a formally empty shell has one too.", "What a shell has below the lowest energy that is counted, as in the 2s bands of N, O and F, is left out, so its count can be short.", "Energies are from the Fermi level, and states are counted down to −12 eV, or −17 for Ba 5p and In 5s. A shell may have gaps between its marks, so its centre is a mean and needn't be a level. Weight in a distant band can pull a mark far out, and the centre too.", "Densities of states are of both spins, and are converged to about 5%, except beside narrow peaks and in dips. Those at the Fermi level are averaged over about 0.1 eV, so beside a steep edge they take in its tail.", "The rest of the states lies in shells that aren't named, such as most elements' outer s, or in no orbital, as between the atoms. Most metals' empty p shells aren't projected on, so their neighbours' counts and shares take in part of that weight.", "The empty d shell of Ba is projected on for the shares, and not for the counts.", "The d shell of Ba is wide enough to take in part of the neighbours' states, so its weight at the Fermi level can be too high.", "These states are calculated without spin–orbit coupling, which would split Ba 5p and In 5p.", "The remaining notes are on the crystal's structure and ground state.", "r²SCAN can give a metal moments that are too large, or that the real one lacks, and can choose the wrong order."], "caution": "The crystal's structure or ground state is in some doubt; see the notes after the results.", "structure": {"cell": {"a": 8.001, "b": 7.983, "c": 13.874, "beta": 125.32}, "sites": [["Ba", "4e", 0.1576, 0.0043, 0.2369], ["Ba", "4e", 0.2573, 0.743, 0.0395], ["Ba", "4e", 0.2977, 0.2212, 0.0411], ["In", "4e", 0.2587, 0.0208, 0.7487], ["O", "2a", 0, 0, 0]], "relaxed_in": "r²SCAN", "starting_structure": "a calculated one from the Alexandria database"}, "values": {"filled_shells": {"Ba 5p": {"electrons_per_atom": 5.9, "centre_eV": -14.28, "lower_mark_eV": -14.7, "upper_mark_eV": -13.9}, "In 5s": {"electrons_per_atom": 1.7, "centre_eV": -4.67, "lower_mark_eV": -4.9, "upper_mark_eV": -4.1}, "In 5p": {"electrons_per_atom": 3.4, "centre_eV": -0.56, "lower_mark_eV": -1.2, "upper_mark_eV": -0.1}, "O 2p": {"electrons_per_atom": 5.3, "centre_eV": -4.04, "lower_mark_eV": -4.1, "upper_mark_eV": -4.0}}, "states_at_the_fermi_level_per_eV_per_atom": 0.79, "mean_states_per_eV_per_atom_in_ranges_from_the_fermi_level": {"−1.5 to 0 eV": 0.87, "−0.3 to 0 eV": 1.17, "0 to 0.3 eV": 0.37, "0 to 1.5 eV": 0.84}, "shares_at_the_fermi_level_percent": {"In 5p": 47, "Ba 5d": 45, "In 5s": 1, "the rest": 7}, "states_at_the_fermi_level_per_eV_per_atom_of_its_element": {"Ba 5d": 0.54, "In 5s": 0.02, "In 5p": 1.65, "O 2p": 0.025}}, "ground_state": {"method": "r²SCAN", "program": "our DFT code", "energy_above_hull_meV_per_atom": 25, "magnetic_order": "ferromagnetic", "kind_of_order_is_decided_in_this_method": false}, "notes_on_the_results": {"notes": ["Within 1.5 eV of the Fermi level the density of states, per eV and atom and averaged over about 0.1 eV, is highest (1.61) at +1.40 eV. Within 1.5 eV of the Fermi level it is lowest (0.089) at +0.35 eV.", "The remaining notes are on the crystal's structure and ground state.", "The magnetic order is undecided, since no order with opposed spins was tried."]}, "run_times": {"this_property": ["Our DFT code, r²SCAN single point with density of states, 2 runs (18 atoms, 100 k-points, 432-point k-mesh for the density of states, spin-polarised): 4.5 to 4.6 min each on 16 vCPUs (AMD EPYC).", "Of these, the runs added for the analysis of the shells (methods run: r²SCAN) used 74 vCPU-minutes.", "Of these, the runs added for the analysis of the Fermi level (methods run: r²SCAN) used 71 vCPU-minutes.", "A calculation may also rest on runs that weren't added for it."]}}